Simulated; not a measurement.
{"material": "amorphous Fe₃₀Co₂₇Cr₂₇Nb₁₆", "nominal_atomic_percent": {"Co": 27.0, "Cr": 27.0, "Fe": 30.0, "Nb": 16.0}, "how_its_cells_were_made": "The learned potential PET-OMat-S 1.0 cooled 4 melts of about 100 atoms (starting temperature 1600 to 1800 K) at 12 to 43 K/ps, with its pressure corrected to DFT's, to 45% of their starting temperature, and then to 300 K in a few ps. VASP, in r²SCAN at one k-point, with collinear spin from a ferromagnetic start, then relaxed each glass's atoms and volume at 0 K. So fast a quench leaves more disorder than a real glass has, and the composition may really crystallise or unmix.", "cell": "Number 2 of 4. One cell's values scatter about the glass's.", "atoms_in_the_cell": {"Co": 28, "Cr": 28, "Fe": 31, "Nb": 16}, "structure": {"method": "A learned potential's quench, relaxed in r²SCAN by VASP.", "cubic_cell_side_angstrom": 11.013, "positions_angstrom": {"Co": [[1.51, 4.38, 2.66], [4.54, 9.31, 4.24], [9.63, 6.23, 3.99], [9.14, 8.15, 5.1], [6.34, 2.39, 0.52], [2.06, 0.62, 1.51], [1.36, 4.86, 7.57], [3.71, 10.3, 10.51], [4.02, 1.71, 0.82], [2.77, 7.85, 4.18], [2.06, 2.91, 0.87], [2.32, 6.56, 6.17], [1.02, 6.11, 4.28], [2.29, 6.72, 2.17], [6.69, 2.32, 4.66], [9.11, 1.86, 4.44], [10.74, 4.06, 4.31], [9.85, 10.1, 0.27], [1.3, 10.27, 10.81], [9.81, 0.87, 6.74], [7.62, 6.22, 5.8], [9.28, 0.65, 1.98], [6.73, 2.89, 8.89], [1.98, 10.44, 4.16], [5.54, 9.89, 6.48], [0.01, 4.16, 0.46], [0.01, 8.76, 9.55], [0.28, 10.4, 2.21]], "Cr": [[0.92, 2.0, 7.87], [4.37, 3.67, 10.35], [1.98, 10.03, 8.48], [5.83, 4.73, 3.98], [9.39, 7.7, 10.99], [6.23, 4.11, 6.42], [6.0, 8.85, 2.51], [9.85, 9.28, 7.15], [3.11, 9.16, 6.32], [1.63, 3.61, 9.6], [3.7, 3.02, 8.01], [5.68, 10.96, 0.85], [7.68, 0.03, 5.74], [0.83, 10.74, 6.54], [6.13, 4.68, 1.61], [7.07, 7.27, 9.75], [2.31, 5.33, 0.3], [7.07, 6.86, 1.11], [7.82, 2.84, 2.46], [7.3, 6.68, 3.45], [10.45, 4.21, 8.98], [2.56, 7.92, 10.47], [5.27, 1.28, 9.64], [6.9, 4.65, 10.5], [4.71, 6.9, 2.51], [8.57, 9.41, 9.25], [7.97, 2.39, 6.65], [0.75, 8.48, 5.67]], "Fe": [[1.31, 7.59, 8.02], [3.32, 5.32, 4.15], [0.53, 8.32, 3.34], [0.48, 8.35, 0.89], [5.67, 1.54, 6.99], [8.84, 3.17, 0.02], [4.21, 0.1, 2.66], [5.13, 0.57, 4.78], [7.53, 0.29, 8.16], [4.31, 2.96, 5.2], [4.67, 6.18, 10.89], [2.66, 1.29, 9.83], [4.31, 10.85, 8.13], [9.59, 7.07, 8.61], [1.76, 3.78, 5.53], [3.79, 4.29, 2.0], [0.54, 1.65, 4.98], [6.12, 9.87, 9.51], [9.08, 5.53, 10.63], [7.47, 9.33, 0.48], [5.13, 8.47, 0.21], [8.68, 4.91, 1.98], [8.41, 4.23, 4.79], [3.78, 4.91, 6.59], [10.25, 3.26, 6.49], [5.29, 2.36, 2.75], [6.99, 8.91, 4.71], [0.5, 6.25, 9.97], [10.43, 0.05, 8.94], [9.2, 2.2, 8.73], [2.98, 5.76, 8.92]], "Nb": [[2.96, 0.96, 6.23], [2.68, 2.19, 3.45], [10.02, 10.51, 4.45], [8.24, 4.93, 7.94], [10.81, 6.1, 1.88], [0.05, 1.55, 10.81], [7.22, 0.19, 3.07], [5.03, 7.12, 5.54], [5.53, 5.58, 8.35], [8.01, 0.82, 10.72], [2.93, 9.15, 1.85], [4.35, 8.13, 8.5], [7.22, 8.2, 7.26], [10.76, 2.49, 2.41], [9.01, 8.69, 2.45], [10.44, 6.01, 6.39]]}}, "density": {"method": "The volume that VASP's r²SCAN gave after the learned potential's quench.", "known_error": "Against 31 measured amorphous metals it was 3% high on average, and its root-mean-square error in a change was 9%.", "g_per_cm3": 7.86}}